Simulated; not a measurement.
{"formula": "MgNi4Rh", "space_group": "F-43m", "property": "electric field gradients and quadrupole couplings", "method": {"name": "r²SCAN", "program": "our DFT code", "known_error": "In our tests on 74 crystals, none a known magnet or with a U, 83 quadrupole couplings lay typically 10% from the measured ones, but small ones can be far off, and in four salts with nearly degenerate d orbitals Fe's Mössbauer splittings were mostly 1.6 to 3 times too large."}, "notes": ["The gradients are for atoms at rest. Vzz is the tensor's principal value of largest size. A coupling is the size of eQVzz/h, for the isotope's tabulated quadrupole moment Q (Stone, IAEA, INDC(NDS)-0833, 2021).", "The gradient at Ni is less sure than the known error says. In our repeats of gradients over 0.3 × 10²¹ V/m² that passed our other checks, our DFT code's and VASP's sizes differed by over a quarter at 17 of 48 sites of Ni and 12 of 44 of Ir, against 4% of all others.", "The gradients are those of the magnetic state, whose order, uneven filling of the orbitals or slight distortion can give a site a gradient or an asymmetry that the structure's symmetry forbids. Where it makes a site's atoms differ, the largest is given. An NQR line leaves out the hyperfine field of that order, which would split it.", "The remaining notes are on the crystal's structure and ground state.", "r²SCAN can give a metal moments that are too large, or that the real one lacks, and can choose the wrong order."], "caution": "The crystal's structure or ground state is in some doubt; see the notes after the results.", "structure": {"cell": {"a": 6.64}, "sites": [["Mg", "4a", 0, 0, 0], ["Ni", "16e", 0.6246, 0.6246, 0.6246], ["Rh", "4c", 0.25, 0.25, 0.25]], "relaxed_in": "r²SCAN", "starting_structure": "a calculated one from the Alexandria database"}, "values": {"sites": {"Mg": {"Vzz_1e21_V_per_m2": 0.0}, "Ni": {"Vzz_1e21_V_per_m2": 0.61, "asymmetry": 0.0, "Vzz_axis": "along ⟨111⟩", "isotope": "61Ni", "quadrupole_coupling_size_MHz": 2.4, "highest_NQR_line_MHz": 1.2}, "Rh": {"Vzz_1e21_V_per_m2": 0.0}}}, "ground_state": {"method": "r²SCAN", "program": "our DFT code", "energy_above_hull_meV_per_atom": 111, "magnetic_order": "ferromagnetic"}, "notes_on_the_results": {"notes": ["Among the atoms of Ni, Vzz lies along 4 different directions.", "By Löwdin's projections, Ni's d orbitals hold 8.86 electrons, and dxy + dx²−y² − (dxz + dyz)/2 − dz² is +0.13, with z along the axis of Vzz. These counts move charge from anions to cations, so they compare only between sites with like neighbours, and to about 0.03 electron. A positive imbalance makes Vzz more positive, but uneven p orbitals, which aren't counted, often outweigh it.", "The remaining notes are on the crystal's structure and ground state.", "The ground state leaves out spin–orbit coupling, which is strong on Rh, and can change or remove the moments, and with them the order and any gap."]}, "run_times": {"this_property": ["Our DFT code, r²SCAN single point with electric field gradients (6 atoms, 5,488 k-points, spin-polarised): 45 s on 16 vCPUs (AMD EPYC).", "Our DFT code, r²SCAN single point with electric field gradients (6 atoms, 14×14×14 k-mesh, spin-polarised): 78 s on 4 vCPUs (AMD EPYC).", "Our DFT code, r²SCAN single point (6 atoms, 12×12×12 k-mesh, spin-polarised): 64 s on 4 vCPUs (AMD EPYC).", "Together these used 21 vCPU-minutes."]}}